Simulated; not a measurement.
{"formula": "Cs2WOF5", "space_group": "I4mm", "property": "refractive index and optical absorption", "method": {"name": "r²SCAN+U by independent particles, moved to HSE06's gap, without excitons, local fields, phonons or spin–orbit coupling", "program": "dft", "known_error": "We have no test on magnets, and in our tests on 54 other crystals with direct gaps over 1.2 eV, it missed the refractive index measured below the gap by 3% on average."}, "notes": ["In a magnet one shift for all transitions is crude, and those within an ion's own shell, which colour many such crystals, are missing. If p, d or f levels of W form a band edge, spin–orbit coupling mixes them, which can brighten a weak or forbidden transition, though not one that parity forbids.", "Spin–orbit coupling, which is left out, may change the gap and this spectrum.", "The onsets share the error of HSE06's gap. In our one test on a magnet of a 4d or 5d metal HSE06's gap was about 2 eV wider than the measured one, and in 44 magnetic insulators of 3d metals it missed by 0.7 eV on average.", "Coordinates of k are in the reciprocal axes of the conventional cell.", "The remaining notes are on the crystal's structure and ground state.", "The gap in r²SCAN+U may be too narrow, but a U on Mo or W can also open a gap in a crystal that is really a metal.", "The magnetic orders were compared without spin–orbit coupling, which is strong on W, and can change which is lowest.", "r²SCAN+U can choose the wrong magnetic order, or give one to a crystal that really has none.", "A U can give moments to a compound with one d electron that really has none, as it does the metal SrVO₃, and VO₂, whose ions really pair."], "caution": "The crystal's structure or ground state is in some doubt; see the notes after the results.", "structure": {"cell": {"a": 6.471, "c": 9.209}, "sites": [["Cs", "4b", 0, 0.5, 0], ["W", "2a", 0, 0, 0.2387], ["O", "2a", 0, 0, 0.0508], ["F", "2a", 0, 0, 0.4577], ["F", "8c", 0.2142, 0.2142, 0.2626]], "relaxed_in": "r²SCAN+U (U = 3 eV on W)", "starting_structure": "a guess, made by putting other elements into another crystal's structure, and relaxing or resizing it with learned potentials"}, "values": {"refractive_index_at_long_wavelengths": 1.57, "electronic_permittivity": 2.47, "refractive_index_at_589_nm": 1.59, "refractive_index_at_589_nm_by_polarisation": {"across c": 1.55, "along c": 1.67}, "birefringence_at_long_wavelengths": 0.111, "birefringence_at_589_nm": 0.123, "abbe_number": 48, "onset_of_direct_absorption_at_1_per_μm_eV": 6.21, "onset_above_band_gap_eV": 3.06, "onset_of_direct_absorption_at_10_per_μm_eV": 6.24, "direct_absorption_at_589_nm_per_μm": 0, "efficiency_of_an_ideal_solar_cell_0.5_μm_thick_by_direct_absorption_percent": 0.1}, "ground_state": {"method": "r²SCAN+U", "program": "dft", "energy_above_hull_meV_per_atom": 0, "magnetic_order": "ferromagnetic", "kind_of_order_is_decided_in_this_method": false}, "notes_on_the_results": {"notes": ["Every transition is moved up by 0.06 eV, which makes the least direct gap 3.15 eV, as in HSE06. That is also its band gap.", "The transition across r²SCAN+U's least direct gap, at the zone-boundary point k = (0.5, 0.5, 0), is forbidden or nearly so: its Kane energy 2|p|²/m is under 0.01 eV. No transition at that point up to 3.0 eV higher has a mean Kane energy of 1 eV.", "Direct absorption that is under 1 per μm, but can still matter in a thick piece, begins at the least direct gap of 3.15 eV.", "The polarisations' onsets lie close together: their spread, from where one reaches 1 per μm to where all do, is 0.04 eV.", "Up to 10 eV, the mean ε₂, smoothed by 0.1 eV, has peaks of 2.2 at 6.3 eV, 3.0 at 6.9 eV, 2.1 at 7.5 eV and 2.0 at 8.1 eV.", "Sunlight (AM1.5G) offers 1.2 mA/cm² above the band gap of 3.15 eV, of which a film 500 nm thick on a mirror, with no reflection at its front, absorbs 0.0. With only the radiative loss of a perfect absorber with that gap, a film's efficiency would be 0.1%.", "The remaining notes are on the crystal's structure and ground state.", "The magnetic order is undecided, since the lowest states are too close to rank with confidence.", "The gap depends on the order: in r²SCAN+U and on the same k-points, another state, with opposed spins and no net moment, has a gap that is 0.08 eV wider."]}, "run_times": {"this_property": ["HSE06 single point with band energies, 2 runs (9 atoms, 3×3×3 k-mesh, bands at 4 k-points, spin-polarised): 15 to 18 s each on 16 vCPUs (AMD EPYC).", "PBEsol+U single point, 2 runs (9 atoms, 16 k-points, spin-polarised): 7 to 8 s each on 4 vCPUs (AMD EPYC).", "PBEsol+U search for the lowest filling of the orbitals (9 atoms, 16 k-points, spin-polarised, light settings): 18 s on 4 vCPUs (AMD EPYC).", "r²SCAN+U single point with independent-particle optics (9 atoms, 6×6×6 k-mesh, 79 bands, k·p interpolation between the k-points, spin-polarised): 98 s on 4 vCPUs (Intel Xeon).", "r²SCAN+U single point with independent-particle optics (9 atoms, 6×6×6 k-mesh, 1 k-point for the optics, 23 empty bands, spin-polarised): 55 s on 4 vCPUs (AMD EPYC).", "Together these used 21 vCPU-minutes."]}}